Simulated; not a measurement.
{"formula": "MnPt4CuGa2", "space_group": "P4/mmm", "property": "Bader charges", "method": {"name": "r²SCAN, with Bader's analysis of the density", "program": "our DFT code", "known_error": "In our tests on over 100 crystals, our DFT code's and VASP's mean charges of an element differed by 0.01 e in the median, and by about 0.3 e at most, in perchlorates, where our DFT code's match a calculation with all the electrons."}, "notes": ["Sites are numbered by element in the order of the structure's list, and are given only where an element's atoms differ by 0.05 e or more.", "A Bader charge is not an oxidation state: in a salt it's usually smaller, and in an alloy it also counts how the atoms share the space.", "Our own script averages the atoms' charges, and gives any maximum of the density on a bond between two like atoms of a non-metal or metalloid to those atoms.", "Electrons between the atoms, as in an electride, count as an atom's unless the density has a maximum there.", "The values leave out spin–orbit coupling.", "The remaining notes are on the crystal's structure and ground state.", "r²SCAN can give a metal moments that are too large, or that the real one lacks, and can choose the wrong order."], "values": {"mean_charges_e": {"Mn": 1.03, "Pt": -0.78, "Cu": 0.37, "Ga": 0.85}, "charges_of_unlike_sites_e": {"Ga1": 0.81, "Ga2": 0.89}, "mean_basin_volumes_Å3": {"Mn": 9.6, "Pt": 18.4, "Cu": 10.3, "Ga": 10.6}}, "structure": {"cell": {"a": 4.509, "c": 5.653}, "sites": [["Mn", "1a", 0, 0, 0], ["Pt", "4i", 0, 0.5, 0.2513], ["Cu", "1d", 0.5, 0.5, 0.5], ["Ga", "1b", 0, 0, 0.5], ["Ga", "1c", 0.5, 0.5, 0]], "relaxed_in": "r²SCAN", "starting_structure": "a calculated one from the Open Quantum Materials Database"}, "ground_state": {"method": "r²SCAN", "program": "our DFT code", "energy_above_hull_meV_per_atom": 53, "magnetic_order": "antiferromagnetic"}, "run_times": {"this_property": ["Our DFT code, r²SCAN single point with Bader charges (16 atoms, 8×8×8 k-mesh, spin-polarised): 36 s on 16 vCPUs (AMD EPYC)."]}}